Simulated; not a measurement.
{"formula": "TlAsS2", "space_group": "P2_1/c", "property": "relaxed structure and ground state", "method": {"name": "BEEF-vdW", "program": "VASP 6.6.1", "in_general": "The crystal is relaxed with density functional theory in VASP, a plane-wave PAW code, using BEEF-vdW, a nonlocal van der Waals functional that was trained on molecules, solids and surfaces, with spin. DFT starts from a learned potential's guess (PET-MAD or PET-OMat) where that lies near the starting structure, and from the starting structure too where the guess goes far. A few collinear magnetic orders are tried wherever a moment survives, and the relaxation keeps the starting symmetry unless such an order lowers it. All this is at 0 K, for perfectly ordered crystals, without zero-point energy, spin–orbit coupling or a Hubbard U. VASP gives the energies, forces and stresses, and our own optimiser moves the atoms and the cell, with the stress corrected for the finite cutoff.", "caveats": ["Spin–orbit coupling, which is left out, may narrow this gap. In our tests on 202 insulators with thallium, pooled over methods from PBE and r²SCAN to hybrids and G₀W₀, it took 0.15 eV off the gap in the median, and up to 1.0."]}, "structure": {"cell": {"a": 6.43, "b": 11.822, "c": 13.392, "beta": 105.63}, "sites": [["Tl", "4e", 0.1522, 0.1763, 0.0614], ["Tl", "4e", 0.2629, 0.5603, 0.8845], ["As", "4e", 0.2369, 0.6624, 0.2047], ["As", "4e", 0.4694, 0.0941, 0.855], ["S", "4e", 0.1925, 0.5642, 0.6498], ["S", "4e", 0.2792, 0.0345, 0.6863], ["S", "4e", 0.294, 0.6822, 0.3733], ["S", "4e", 0.4266, 0.2125, 0.3216]], "relaxed_in": "BEEF-vdW", "starting_structure": "a measured one from the Crystallography Open Database", "before_relaxation": {"space_group": "P2_1/c", "cell": {"a": 6.114, "b": 11.313, "c": 12.296, "beta": 104.21}, "sites": [["Tl", "4e", 0.1628, 0.1879, 0.0523], ["Tl", "4e", 0.2644, 0.5557, 0.8989], ["As", "4e", 0.227, 0.6649, 0.1948], ["As", "4e", 0.466, 0.0863, 0.8647], ["S", "4e", 0.188, 0.557, 0.651], ["S", "4e", 0.271, 0.039, 0.683], ["S", "4e", 0.285, 0.689, 0.378], ["S", "4e", 0.425, 0.212, 0.333]]}}, "values": {"volume_Å3_per_atom": 30.64, "density_g_per_cm3": 4.65, "formation_energy_eV_per_atom": -0.315, "band_gap_eV": 1.85, "least_direct_gap_eV": 1.86, "magnetic_order": "none"}, "measured": ["Measured at an unlisted temperature: a = 6.114 Å, b = 11.313 Å, c = 12.296 Å and β = 104.21° (Balić-Žunić et al., Neues Jahrbuch für Mineralogie, Abhandlungen 168, 213, 1995; COD 9011731). The relaxed volume is 18.9% larger. In the measured cell, the relaxed fractional coordinates put every atom within 0.20 Å of its measured place. One Tl atom's nearest Tl in the measured crystal lies at 3.54 Å, and in the relaxed one those two lie 3.98 Å apart. Either the calculation or the measurement may be at fault, since published coordinates are often much less sure than the cell."], "notes_on_the_results": {"notes": ["Relaxed TlAsS₂: space group P2_1/c, 32 atoms in the primitive cell, 30.64 Å³ per atom, 4.65 g/cm³", "Neighbours: Tl1 has 5 S at 3.06 to 3.48 Å [1 more S at 3.80 Å]. Tl2 has 5 S at 3.05 to 3.56 Å [1 more S at 4.17 Å]. As1 and As2 have 3 S at 2.20 to 2.37 Å [AsS₃ trigonal pyramid]. S1 and S3 have 1 As at 2.20 to 2.22 Å and 3 Tl at 3.05 to 3.43 Å. S2 and S4 have 2 As at 2.33 to 2.37 Å (102 to 104° apart) and 2 Tl at 3.34 to 3.56 Å. The shortest Tl–Tl distance is 3.98 Å.", "DFT ends in this structure both from the starting structure and from a learned potential's guess.", "Formation energy: −0.315 eV per atom, from hcp Tl (space group P6_3/mmc), grey As (space group R-3m) and orthorhombic S₈ (space group Fddd).", "Magnetism: no moments survive from a start with parallel spins.", "Band gap (BEEF-vdW): 1.85 eV, indirect, from a point near k = (0.46, 0.06, −0.4) to the zone-boundary point k = (0.5, 0, 0). At their nearest, the two edges' k-points lie 0.21 Å⁻¹ apart. The least direct gap is 1.86 eV, at the zone-boundary point k = (0.5, 0, 0). Spin–orbit coupling, which is left out, may narrow this gap. In our tests on 202 insulators with thallium, pooled over methods from PBE and r²SCAN to hybrids and G₀W₀, it took 0.15 eV off the gap in the median, and up to 1.0. Here k is in the reciprocal axes of the conventional cell."]}, "run_times": {"this_calculation": ["The learned potential PET-MAD, first guess at the structure, which DFT may not use (32 atoms): 12 s on 4 vCPUs (Intel Xeon).", "VASP, BEEF-vdW single point, 2 runs (32 atoms, 6 k-points, spin-polarised, light settings): 2.8 to 3.9 min each on 32 vCPUs (AMD EPYC).", "The learned potential PET-OMat, finite-difference Hessian to precondition DFT's relaxation, 4 runs (32 atoms): 10 to 16 s each on 4 vCPUs (Intel Xeon), summing to 52 s.", "VASP, BEEF-vdW relaxation, 4 runs (32 atoms): from 14 min (4 k-points, 3 steps) to 26 min (6 k-points, 10 steps) on 32 vCPUs, summing to 76 min.", "VASP, BEEF-vdW single point with band energies (32 atoms, 12 k-points, bands at 95 k-points): 30 min on 32 vCPUs (AMD EPYC).", "Together these used 60 vCPU-hours."]}}